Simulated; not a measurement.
{"material": "amorphous HfAl₂O₅", "defect": "P in place of Al", "method": "These results are calculated by density functional theory, in the hybrid HSE06 unless a key names another functional. The film is modelled by 6 periodic cells, with no surface, which were chosen from 8 for a low energy and a wide gap. First the learned potential PET-MAD-S 1.6 quenched them from the melt at about 70 K/ps, with springs to keep hot anions from pairing. r²SCAN then aged each by keeping whichever of over 100 local disturbances lowered it, and r²SCAN+rVV10 relaxed it to zero stress. Plain r²SCAN then relaxed its atoms once more. Each site is a random Al atom of a cell. The film only relaxes about the defect, and isn't melted or annealed with it, so an impurity that was there during growth may be bonded otherwise. Our plane-wave PAW DFT code relaxed each charge at fixed volume and spin, first in r²SCAN (500 eV) from distorted starts and from the neighbouring charges' structures, and then in HSE06 (450 eV) from the best of those, at the k-point (¼, ¼, ¼), with Γ too for the band edges. Spin–orbit coupling and zero-point motion are left out. Charged cells have Kumagai and Oba's correction, and vertical levels that of Gake et al., both in our own code, with the film's dielectric constants from perturbation theory in r²SCAN, at Γ in one to three of its cells.", "known_error": "In our tests, mostly on vacancies, H and main-group guests in oxides and nitrides, a site's thermodynamic level in HSE06 moved by 0.05 eV in VASP at the same structures (root mean square), by 0.2 in a cell four times as large, and by 0.2 with 60% more starts, which moved a mean of six sites by 0.1. Most hardly moved, and a few by 1 eV or more. Those starts moved HSE06's vertical levels by 0.4 eV, and formation energies in both HSE06 and r²SCAN by 0.2, apart from two sites in Si₃N₄. Where we compared them, HSE06's gaps of such cells lay from about 1.5 eV under measured ones (SiO₂ and AlN) to about 1 over (Nb₂O₅), so whether a level near an edge is in a real film's gap isn't settled.", "check_against_measurements": "In HSE06, eleven vertical levels in amorphous oxides were 0.9 eV from measured absorption, photoemission and detrapping energies (root mean square), which misses our bar of 0.6, though an absorption also has the attraction that these leave out. The error in a change was 1.2 eV, against 2.1 for predicting none. HSE06's thermodynamic levels in two silicate glasses failed against redox potentials in melts: under 80% of pairs were in order, and changes were worse than predicting none. A melt compensates each charge and these cells don't, and the errors follow the defect's charge, by about 1 eV for each unit.", "definitions": "A level is the Fermi level at which two relaxed charges are equal in energy, whatever barrier lies between them. A vertical level keeps the atoms of its first charge, and has no attraction between electron and hole. Each method's edges are its own highest filled and lowest empty levels of the same cell with nothing added. They can be tail states, and they and the film's own traps can lie on the miscoordinated atoms that a fast quench leaves. U is the level at which a charge gains an electron less that at which it loses one. It is given only at sites where every carrier is on or beside the defect, and the spin on the P changes in both steps with no bond between anions made or broken, so its mean needn't be the difference of the mean levels. A carrier counts as spread if under about half of it lies in a sphere of 15 atoms' volume. So small a cell can't hold a shallow, hydrogen-like state. A state with no unpaired electron is spin-restricted. Each method has its own state of each charge, which is the lowest that it found, except that one with a spread carrier has to be 0.7 eV lower to count, and one with a carrier trapped elsewhere 0.5 eV. Charges that weren't tried can be lower, as the film itself can trap further carriers. A bond is any contact within 0.45 Å of the covalent radii's sum that no third atom bridges at over 80°. Formation energies have the Fermi level at the method's own valence edge, and exchange atoms with black P and fcc Al. They leave out what the glass itself gained, where undoing the defect shows a gain. If the P held all the change, its formal valence would be the charge plus 3. An atom's spin or share is that in its Voronoi cell.", "charges_tried": ["+2", "+1", "0", "−1"], "site": "5 of 6", "place_angstrom": [0.99, 9.96, 5.15], "bonds_of_the_Al_that_was_there_in_r2scan": "O at 1.81, O at 1.82, O at 1.83, O at 1.84, O at 1.93 Å", "the_host_cells_atoms_by_number_of_bonds_in_r2scan": {"Al": {"4": 15, "5": 12, "6": 1}, "Hf": {"5": 1, "6": 10, "7": 3}, "O": {"2": 6, "3": 56, "4": 8}}, "structure_before_relaxing_made_from_the_r2scan_host": {"lattice_angstrom": [[10.618, 0.159, -0.004], [0.159, 11.308, 0.23], [-0.005, 0.229, 10.898]], "positions_angstrom": {"Al1": [2.52, 11.26, 3.13], "Al2": [4.6, 9.72, 4.42], "Al3": [9.24, 10.96, 9.61], "Al4": [4.25, 2.27, 3.97], "Al5": [3.45, 5.4, 7.94], "Al6": [0.37, 10.29, 1.71], "Al7": [7.95, 9.86, 1.03], "Al8": [1.33, 5.86, 6.26], "Al9": [2.02, 4.98, 10.68], "Al10": [8.77, 0.58, 6.3], "Al11": [4.76, 6.37, 10.6], "Al12": [8.96, 1.45, 0.62], "Al13": [5.3, 5.09, 2.77], "Al14": [1.32, 0.73, 10.4], "Al15": [6.18, 1.04, 2.01], "Al16": [0.28, 8.64, 10.12], "Al17": [4.34, 3.21, 1.13], "Al18": [1.11, 1.17, 5.49], "Al19": [1.08, 3.37, 8.15], "Al20": [9.32, 8.65, 3.55], "Al21": [3.36, 9.65, 9.55], "Al22": [10.14, 5.83, 8.77], "Al23": [3.46, 7.29, 4.1], "Al24": [6.49, 0.38, 4.96], "Al25": [2.28, 7.64, 0.85], "Al26": [2.99, 8.5, 6.92], "Al27": [2.62, 1.19, 8.22], "Hf28": [7.99, 7.47, 10.2], "Hf29": [9.93, 8.75, 7.07], "Hf30": [6.82, 5.94, 7.63], "Hf31": [9.13, 1.92, 3.62], "Hf32": [6.51, 9.34, 7.4], "Hf33": [1.32, 2.82, 2.35], "Hf34": [6.52, 7.05, 4.59], "Hf35": [5.72, 0.67, 9.84], "Hf36": [5.57, 2.73, 7.17], "Hf37": [8.48, 2.88, 8.6], "Hf38": [5.12, 9.12, 1.51], "Hf39": [1.18, 5.87, 3.1], "Hf40": [9.1, 4.32, 5.71], "Hf41": [8.8, 5.41, 2.33], "O42": [9.84, 7.03, 2.91], "O43": [-0.4, 8.75, 5.03], "O44": [10.76, 5.18, 5.09], "O45": [4.16, 9.29, 8.01], "O46": [4.97, 4.94, 0.99], "O47": [6.89, 5.74, 3.03], "O48": [3.45, 5.52, 9.72], "O49": [10.42, 11.64, 10.9], "O50": [6.49, 10.65, 1.79], "O51": [8.18, 5.79, 0.59], "O52": [8.33, 10.14, 6.82], "O53": [2.52, 7.51, 2.63], "O54": [5.89, 7.5, 6.52], "O55": [1.64, 2.17, 9.41], "O56": [6.76, 1.24, 6.45], "O57": [10.59, 6.75, 7.27], "O58": [5.05, 4.78, 7.62], "O59": [10.23, 1.65, 1.87], "O60": [4.64, 5.96, 4.13], "O61": [2.31, 4.28, 3.22], "O62": [3.49, 8.68, 5.24], "O63": [6.07, 6.77, 9.51], "O64": [2.81, 6.82, 7.22], "O65": [4.97, 3.37, 2.82], "O66": [10.62, 11.42, 5.97], "O67": [7.7, 8.43, 4.06], "O68": [5.77, 10.23, 5.6], "O69": [8.99, 0.97, 8.14], "O70": [7.84, 5.96, 5.76], "O71": [7.95, 7.96, 8.06], "O72": [8.13, 0.37, 4.42], "O73": [9.1, 2.97, 10.39], "O74": [4.14, 7.57, 0.55], "O75": [10.39, 9.83, 8.73], "O76": [0.83, 8.78, 0.91], "O77": [2.26, -0.05, 4.84], "O78": [2.14, 8.4, 9.92], "O79": [8.38, 5.52, 8.87], "O80": [8.55, 3.84, 3.77], "O81": [9.14, 2.3, 5.74], "O82": [1.06, 10.2, 3.36], "O83": [5.16, 8.28, 3.45], "O84": [6.88, 8.38, 0.8], "O85": [0.81, 4.68, 9.48], "O86": [9.29, 9.92, 2.24], "O87": [1.63, 1.9, 6.98], "O88": [1.64, 6.0, 0.91], "O89": [4.33, 1.43, 8.38], "O90": [7.76, 1.75, 1.97], "O91": [5.18, 1.71, 0.68], "O92": [10.57, 4.48, 2.12], "O93": [4.48, 10.43, 10.74], "O94": [1.75, 0.12, 1.15], "O95": [4.0, 10.35, 2.89], "O96": [7.82, 0.41, 10.65], "O97": [10.08, 7.26, 9.83], "O98": [0.55, 2.11, 4.11], "O99": [2.31, 11.07, 9.36], "O100": [10.04, 3.94, 7.63], "O101": [2.12, 4.47, 7.22], "O102": [8.93, 9.39, 10.57], "O103": [7.35, 3.9, 7.08], "O104": [2.63, 3.32, 0.68], "O105": [5.53, 1.03, 3.66], "O106": [4.38, 2.61, 5.63], "O107": [2.01, 6.57, 4.81], "O108": [2.95, 1.66, 2.95], "O109": [6.58, 10.49, 9.0], "O110": [6.56, 2.34, 9.05], "O111": [1.36, 9.09, 6.71], "P112": [0.99, 9.96, 5.15]}}, "gap_in_hse06_ev": 5.74, "gap_in_r2scan_ev": 4.64, "levels": [{"charges": "+2/+1", "above_valence_edge_in_hse06_ev": 4.39, "below_conduction_edge_in_hse06_ev": 1.35, "above_valence_edge_in_r2scan_ev": 3.39}, {"charges": "+1/0", "above_valence_edge_in_hse06_ev": 3.02, "below_conduction_edge_in_hse06_ev": 2.72, "above_valence_edge_in_r2scan_ev": 2.27}, {"charges": "0/−1", "above_valence_edge_in_hse06_ev": 5.23, "below_conduction_edge_in_hse06_ev": 0.51, "above_valence_edge_in_r2scan_ev": 4.24}, {"charges": "+2/0", "above_valence_edge_in_hse06_ev": 3.71, "below_conduction_edge_in_hse06_ev": 2.03, "above_valence_edge_in_r2scan_ev": 2.83}], "vertical_levels": [{"from_charge": "+1", "to_charge": "+2", "above_valence_edge_in_hse06_ev": 1.03, "below_conduction_edge_in_hse06_ev": 4.71}, {"from_charge": "+1", "to_charge": "0", "above_valence_edge_in_hse06_ev": 5.23, "below_conduction_edge_in_hse06_ev": 0.51}, {"from_charge": "0", "to_charge": "+1", "above_valence_edge_in_hse06_ev": 0.08, "below_conduction_edge_in_hse06_ev": 5.66}, {"from_charge": "−1", "to_charge": "0", "above_valence_edge_in_hse06_ev": 1.96, "below_conduction_edge_in_hse06_ev": 3.78}], "u_by_charge_in_hse06_ev": {"+1": -1.37, "0": 2.21}, "states_in_hse06": [{"charge": "+2", "unpaired_electrons": 0, "lowest_of_the_charges_tried_at_fermi_levels": "below 3.71 eV", "formation_energy_in_r2scan_ev": -0.93, "correction_included_in_hse06_ev": 0.56, "bonds_of_the_added_P": "O at 1.60, O at 1.60, O at 1.65, O at 1.68, O at 1.68 Å", "other_minima": [{"uncorrected_energy_over_this_in_hse06_ev": 0.12, "unpaired_electrons": 0}], "unpaired_electrons_tried_in_either_method": [0], "starts": {"HSE06": 2, "r²SCAN": 7}, "largest_force_ev_per_angstrom": 0.015, "relaxed_positions_of_atoms_that_moved_over_0.15_angstrom": {"Al2": [4.75, 9.65, 4.34], "Al6": [0.23, 10.41, 1.73], "Al18": [0.74, 1.34, 5.54], "Hf29": [9.73, 8.71, 7.07], "O43": [-0.29, 8.9, 5.0], "O49": [10.5, 11.56, 10.77], "O50": [6.46, 10.73, 1.65], "O59": [9.97, 0.97, 1.92], "O62": [3.69, 8.58, 5.18], "O66": [10.57, 11.26, 5.88], "O67": [7.93, 8.35, 4.47], "O77": [1.98, -0.09, 4.9], "O81": [9.48, 2.17, 5.72], "O82": [1.04, 10.11, 3.51], "O83": [5.52, 8.4, 3.36], "O86": [9.21, 9.76, 2.24], "O90": [7.68, 1.89, 1.91], "O98": [0.5, 1.94, 3.89], "O111": [1.48, 9.21, 6.38]}}, {"charge": "+1", "unpaired_electrons": 1, "carriers": "on or beside the defect", "formation_energy_in_r2scan_ev": 2.45, "correction_included_in_hse06_ev": 0.2, "bonds_of_the_added_P": "O at 1.57, O at 1.59, O at 1.73, O at 1.75 Å", "atoms_with_most_spin": [{"atom": "P112", "spin": 0.52}, {"atom": "O82", "spin": 0.15, "from_the_added_atom_angstrom": 1.7, "bonds": "P at 1.75, Al at 1.88, Al at 1.91 Å"}, {"atom": "O111", "spin": 0.15, "from_the_added_atom_angstrom": 1.7, "bonds": "P at 1.73, Al at 1.82, Hf at 2.23 Å"}], "other_minima": [{"uncorrected_energy_over_this_in_hse06_ev": 1.45, "unpaired_electrons": 1}], "unpaired_electrons_tried_in_either_method": [1], "starts": {"HSE06": 2, "r²SCAN": 14}, "largest_force_ev_per_angstrom": 0.039, "relaxed_positions_of_atoms_that_moved_over_0.15_angstrom": {"Al1": [2.64, 11.39, 2.96], "Al4": [4.12, 2.0, 4.03], "Al10": [8.56, 0.69, 6.41], "Al13": [5.23, 4.97, 2.87], "Al17": [4.14, 3.03, 1.35], "Al18": [1.4, 1.26, 5.34], "Hf29": [9.82, 8.73, 7.19], "Hf33": [1.26, 2.9, 2.24], "Hf37": [8.47, 2.99, 8.72], "O43": [-0.35, 8.92, 4.94], "O46": [4.83, 4.84, 1.11], "O65": [4.97, 3.25, 2.98], "O66": [11.04, 11.34, 5.72], "O67": [7.77, 8.38, 4.22], "O77": [2.86, 0.58, 4.55], "O81": [9.27, 2.21, 5.74], "O82": [1.09, 10.4, 3.45], "O105": [5.49, 0.85, 3.64], "O108": [3.08, 1.79, 2.49]}}, {"charge": "0", "unpaired_electrons": 0, "carriers": "on or beside the defect", "lowest_of_the_charges_tried_at_fermi_levels": "above 3.71 eV and below 5.23 eV", "formation_energy_in_r2scan_ev": 4.72, "bonds_of_the_added_P": "O at 1.56, O at 1.60, O at 1.60, Hf at 2.70 Å", "unpaired_electrons_tried_in_either_method": [0, 2], "starts": {"HSE06": 2, "r²SCAN": 23}, "largest_force_ev_per_angstrom": 0.022, "relaxed_positions_of_atoms_that_moved_over_0.15_angstrom": {"Al1": [2.67, 11.38, 2.88], "Al2": [4.7, 9.88, 4.34], "Al4": [4.08, 1.92, 3.98], "Al6": [0.33, 10.44, 1.61], "Al10": [8.42, 0.7, 6.5], "Al11": [4.74, 6.19, 10.71], "Al13": [5.18, 4.95, 2.89], "Al17": [4.07, 3.01, 1.37], "Al18": [1.45, 1.21, 5.35], "Al20": [9.29, 8.55, 3.42], "Al24": [6.07, 0.69, 5.21], "Al26": [3.2, 8.48, 6.87], "Hf29": [10.36, 8.94, 7.05], "Hf31": [9.05, 1.72, 3.69], "Hf33": [1.18, 2.84, 2.26], "Hf36": [5.64, 2.74, 7.37], "Hf37": [8.52, 3.04, 8.79], "O43": [-0.34, 9.08, 4.78], "O45": [4.3, 9.23, 8.06], "O46": [4.77, 4.79, 1.14], "O47": [6.81, 5.61, 3.11], "O50": [6.42, 10.66, 1.57], "O52": [8.53, 10.18, 6.89], "O56": [6.72, 1.09, 6.83], "O59": [10.19, 1.4, 1.89], "O62": [3.57, 8.79, 5.18], "O63": [6.1, 6.52, 9.65], "O64": [2.97, 6.78, 7.07], "O65": [4.9, 3.23, 3.04], "O66": [11.25, 11.21, 5.83], "O67": [7.82, 8.29, 4.19], "O68": [5.71, 10.32, 5.75], "O71": [7.77, 7.89, 8.21], "O72": [7.73, 0.58, 4.62], "O73": [9.14, 3.03, 10.59], "O77": [2.87, 0.6, 4.5], "O81": [9.26, 2.12, 5.75], "O82": [1.12, 10.44, 3.35], "O83": [5.34, 8.41, 3.45], "O87": [1.84, 1.92, 6.87], "O94": [1.76, 0.08, 1.0], "O95": [3.9, 10.19, 2.74], "O100": [10.07, 3.8, 7.59], "O104": [2.45, 3.33, 0.61], "O105": [5.32, 0.65, 3.56], "O106": [4.89, 2.15, 5.55], "O107": [1.89, 6.66, 4.76], "O108": [3.05, 1.79, 2.44], "O109": [6.72, 10.49, 9.08], "O110": [6.6, 2.39, 9.19], "O111": [1.59, 9.02, 7.04], "P112": [-0.01, 10.62, 4.48]}}, {"charge": "−1", "unpaired_electrons": 1, "carriers": "on or beside the defect", "lowest_of_the_charges_tried_at_fermi_levels": "above 5.23 eV", "formation_energy_in_r2scan_ev": 8.96, "correction_included_in_hse06_ev": -0.02, "bonds_of_the_added_P": "O at 1.64, O at 1.64 Å", "atoms_with_most_spin": [{"atom": "P112", "spin": 0.63}], "other_minima": [{"uncorrected_energy_over_this_in_hse06_ev": -0.07, "unpaired_electrons": 1, "carriers": "some trapped elsewhere in the film"}, {"uncorrected_energy_over_this_in_hse06_ev": 0.05, "unpaired_electrons": 1}], "unpaired_electrons_tried_in_either_method": [1], "starts": {"HSE06": 3, "r²SCAN": 29}, "largest_force_ev_per_angstrom": 0.039, "relaxed_positions_of_atoms_that_moved_over_0.15_angstrom": {"Al1": [2.64, 11.42, 2.94], "Al4": [4.07, 1.95, 4.12], "Al6": [0.29, 10.52, 1.6], "Al11": [4.73, 6.17, 10.72], "Al12": [8.82, 1.52, 0.67], "Al13": [5.25, 4.91, 2.92], "Al16": [0.24, 8.76, 10.2], "Al17": [4.06, 3.03, 1.42], "Al18": [1.22, 0.95, 5.42], "Al20": [9.25, 8.62, 3.38], "Al22": [10.22, 6.12, 8.72], "Al26": [3.28, 8.48, 6.94], "Hf29": [10.52, 9.39, 6.93], "Hf37": [8.5, 3.09, 8.72], "O43": [-0.32, 8.88, 4.76], "O45": [4.38, 9.24, 8.12], "O46": [4.75, 4.79, 1.18], "O52": [8.43, 10.18, 6.93], "O53": [2.63, 7.38, 2.57], "O57": [10.74, 7.03, 7.26], "O59": [10.15, 1.48, 1.86], "O62": [3.71, 8.63, 5.26], "O63": [6.1, 6.46, 9.69], "O65": [4.96, 3.2, 3.04], "O66": [10.67, 11.36, 6.21], "O69": [8.97, 1.13, 8.21], "O71": [7.66, 7.92, 8.31], "O73": [9.08, 3.09, 10.54], "O75": [10.43, 9.98, 8.82], "O77": [2.78, 0.47, 4.57], "O79": [8.53, 5.52, 8.77], "O82": [1.01, 10.54, 3.31], "O85": [0.78, 4.77, 9.34], "O87": [1.72, 1.86, 6.84], "O94": [1.74, 0.23, 1.04], "O95": [3.9, 10.24, 2.8], "O98": [0.58, 1.91, 4.04], "O100": [10.06, 3.8, 7.51], "O104": [2.44, 3.32, 0.64], "O105": [5.43, 0.78, 3.69], "O108": [3.08, 1.81, 2.57], "O109": [6.69, 10.63, 9.04], "O111": [1.8, 9.33, 7.05], "P112": [1.18, 9.16, 4.15]}}]}